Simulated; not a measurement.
{"formula": "Ba2CeTaO6", "space_group": "C2/m", "property": "relaxed structure and formation energy", "method": {"name": "r²SCAN+U (U = 1 eV on Ce)", "program": "dft", "known_error": "On oxides and halides of Ce and uranium in our tests, it missed measured formation enthalpies by 0.04 eV per atom on average."}, "notes": ["A learned potential took the relaxation's first steps, and DFT finished it. No distortion of lower symmetry was looked for, except any that an order of spins or orbitals brings, so the crystal may be unstable against one.", "The values with spin–orbit coupling rest on a further run, with no atom moved and the spins started along c. All the others leave it out.", "The hull is built from a list of measured and predicted phases of these elements, in the same method. Most of those were relaxed by a learned potential and then loosely by DFT, which in a few left the potential's cell as it was.", "The energies of the metals with a U, and of O₂, F₂ and Cl₂, each have a shift that is fitted to measured formation enthalpies.", "A label such as O1 counts that element's sites, in the structure's order.", "The formation energy is relative to bcc Ba, Ce's fitted energy, bcc Ta and O₂'s fitted energy.", "The electrons with a U may settle in several states, and this is the lowest that a search found in this cell. The moment on Ce is the spin alone, without the orbital moment, which opposes the spin and is usually larger.", "The formation energy isn't corrected for spin–orbit coupling.", "In our tests on UO₂, CeO₂ and CeF₃, the gap in r²SCAN+U was about 1 to 3 eV too narrow (against the measured gaps in Chen and Kaltsoyannis, J. Phys. Chem. C 126, 11426, 2022; Lukens et al., Chemical Science, 2023; and Itoh et al., Journal of Luminescence, 2009).", "r²SCAN+U can choose the wrong magnetic order, or give one to a crystal that really has none."], "caution": "Some of these results are doubtful; see the notes after them.", "structure": {"cell": {"a": 10.505, "b": 6.074, "c": 6.136, "beta": 125.27}, "sites": [["Ba", "4i", 0.2485, 0, 0.7434], ["Ce", "2a", 0, 0, 0], ["Ta", "2d", 0, 0.5, 0.5], ["O", "4i", 0.2719, 0, 0.2062], ["O", "8j", 0.0356, 0.2683, 0.3088]], "relaxed_in": "r²SCAN+U (U = 1 eV on Ce)", "before_relaxation": {"source": "a calculated one from the Materials Project", "space_group": "C2/m", "cell": {"a": 10.58, "b": 6.113, "c": 6.156, "beta": 125.23}, "sites": [["Ba", "4i", 0.2484, 0, 0.7447], ["Ce", "2a", 0, 0, 0], ["Ta", "2d", 0, 0.5, 0.5], ["O", "4i", 0.2699, 0, 0.2165], ["O", "8j", 0.028, 0.2668, 0.2982]]}}, "values": {"formation_energy_eV_per_atom": -3.486, "energy_above_hull_meV_per_atom": 0, "band_gap_eV": 1.05, "gap_is_direct": true, "least_direct_gap_eV": 1.05, "density_g_per_cm3": 7.19, "volume_Å3_per_atom": 15.98, "magnetic_order": "ferromagnetic", "kind_of_order_is_decided_in_this_method": false, "net_moment_μB_per_formula_unit": 1.0, "band_gap_with_spin_orbit_eV": 0.97, "dimensions_of_bonding": 3, "is_polar": false, "nearest_neighbours_Å": {"Ta–O": 2.0, "Ce–O": 2.36, "Ba–O": 2.71}, "neighbours": {"Ba": "11 O at 2.71 to 3.32 Å [1 more O at 3.44 Å]", "Ce": "6 O at 2.36 Å [CeO₆ octahedron]", "Ta": "6 O at 2.00 Å [TaO₆ octahedron]", "O1": "1 Ta at 2.00 Å, 1 Ce at 2.36 Å and 3 Ba (1 at 2.71 and 2 at 3.07 Å)", "O2": "1 Ta at 2.00 Å, 1 Ce at 2.36 Å and 4 Ba (2 at 2.81 to 2.84 and 2 at 3.25 to 3.32 Å)"}, "shortest_distances_of_other_pairs_Å": {"Ba–Ta": 3.71, "Ba–Ce": 3.72}, "lowest_mixture_of_other_formulas": [{"formula": "Ba4Ta2O9", "space_group": "P6_3/m", "share_of_atoms": 0.75, "formation_energy_eV_per_atom": -3.321, "structure_is_from": "the Materials Project"}, {"formula": "Ce2O3", "space_group": "Ia-3", "share_of_atoms": 0.25, "formation_energy_eV_per_atom": -3.795, "structure_is_from": "the Materials Project"}], "energy_above_that_mixture_meV_per_atom": -46}, "notes_on_the_results": {"notes": ["Another state ties with parallel spins, which are shown by convention.", "The lowest orders that were compared lie within 1 meV per magnetic atom of each other, so in this method the crystal would order only below about 10 K, if at all, unless other pairs of spins couple more strongly.", "Another structure of this formula, one built by analogy with a form of Ba₂LaTaO₆, in space group P2_1/c, is level with the crystal, and has nearly the same volume.", "The relaxed crystal is itself among the listed phases, one from the Materials Project, and the Materials Project or the COD lists a sample in its space group.", "The magnetic order is undecided, since the lowest states are too close to rank with confidence.", "Occupations of the f shells' natural orbitals, out of 1 for each spin, with U = 1 eV on Ce: Ce, majority 0.99, 0.04 × 3, 0.01 × 3 and minority 0.03 × 3, 0.01 × 3, 0.00.", "The band gap is direct, at Γ. Both edges of the gap belong to the majority spin. The conduction bands are as low at the zone-boundary point k = (1, 0, 0), to within 0.01 eV. Here k is in the reciprocal axes of the conventional cell."]}, "run_times": {"relaxation_and_ground_state": ["r²SCAN+U single point, 11 runs: from 9 s (10 atoms, 4×4×4 k-mesh, light settings) to 46 s (20 atoms, 32 k-points, spin-polarised, light settings) on 4 vCPUs (AMD EPYC), summing to 4.4 min.", "r²SCAN+U single point, 4 runs (spin-polarised): from 21 s (20 atoms, 32 k-points, light settings) to 42 s (20 atoms, 108 k-points) on 16 vCPUs (AMD EPYC), summing to 1.8 min.", "r²SCAN+U search for the lowest filling of the orbitals, 2 runs (10 atoms, 16 k-points, spin-polarised, light settings): 8 to 13 s each on 4 vCPUs (AMD EPYC).", "r²SCAN+U relaxation (10 atoms, 5×5×5 k-mesh, spin-polarised, 7 steps): 62 s on 16 vCPUs (AMD EPYC).", "r²SCAN+U single point with band energies, 2 runs (10 atoms, 6×6×6 k-mesh, spin-polarised): 19 s (bands at 135 k-points) and 20 s (bands at 45 k-points) on 16 vCPUs (AMD EPYC).", "r²SCAN+U+SOC single point with band energies (10 atoms, 48 k-points, bands at 15 k-points): 41 s on 16 vCPUs (Intel Xeon).", "Together these used 86 vCPU-minutes."]}}